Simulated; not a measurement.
{"formula": "GaAlAs2", "space_group": "P-4m2", "property": "band gap under pressure", "method": {"name": "r²SCAN, from cells of slightly less and more volume with the shape and atoms relaxed, at 0 K", "program": "dft", "known_error": "In our tests of r²SCAN on nine mostly stiff crystals without moments, the gap's dE/d ln V was on average 1.0 eV from the measured one and its dE/dP 7 meV per GPa, though a soft crystal's error per GPa can be many times that."}, "notes": ["The remaining notes are on the crystal's structure and ground state.", "The gap in r²SCAN is typically 20 to 30% too narrow, by our tests."], "values": {"gap_slope_with_pressure_meV_per_GPa": 44.1, "gap_slope_with_log_volume_eV": -3.27, "least_direct_gap_slope_with_log_volume_eV": -5.69, "hydrostatic_bulk_modulus_GPa": 74.2}, "structure": {"cell": {"a": 4.014, "c": 5.667}, "sites": [["Ga", "1a", 0, 0, 0], ["Al", "1c", 0.5, 0.5, 0.5], ["As", "2g", 0, 0.5, 0.2506]], "relaxed_in": "r²SCAN", "starting_structure": "a calculated one from the Open Quantum Materials Database"}, "ground_state": {"method": "r²SCAN", "program": "dft", "energy_above_hull_meV_per_atom": 4, "band_gap_eV": 1.47, "magnetic_order": "none"}, "notes_on_the_results": {"notes": ["With 2% less and more volume (steps of 0.02 in ln V), and the shape and atoms relaxed, the pressure changes by +1.55 and −1.42 GPa, which is a bulk modulus of 74.2 GPa. Each 1% of volume changes a by 0.34% and c by 0.33%.", "The r²SCAN gap changes by +66 meV when squeezed and by −65 meV when stretched, so dE/d ln V is −3.27 eV and dE/dP is 44.1 meV per GPa.", "The least direct gap changes by +109 meV when squeezed and by −119 meV when stretched, so its dE/d ln V is −5.69 eV and its dE/dP is 76.6 meV per GPa."]}, "run_times": {"this_property": ["r²SCAN relaxation in a fixed cell, 5 runs (4 atoms, 392 k-points): from 7 s (1 step) to 24 s (3 steps) on 4 vCPUs, summing to 71 s.", "r²SCAN single point with band energies, 3 runs (4 atoms, 96 k-points): from 4 s (bands at 43 k-points) to 5 s (bands at 64 k-points) on 4 vCPUs (AMD EPYC), summing to 14 s.", "Together these used 5.7 vCPU-minutes."]}}